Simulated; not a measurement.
{"formula": "Na4IrSbO6", "space_group": "C2", "property": "Bader charges", "method": {"name": "r²SCAN, with Bader's analysis of the density", "program": "our DFT code", "known_error": "In our tests on over 100 crystals, our DFT code's and VASP's mean charges of an element differed by 0.01 e in the median, and by about 0.3 e at most, in perchlorates, where our DFT code's match a calculation with all the electrons."}, "notes": ["A Bader charge is not an oxidation state: in a salt it's usually smaller, and in an alloy it also counts how the atoms share the space.", "Our own script averages the atoms' charges, and gives any maximum of the density on a bond between two like atoms of a non-metal or metalloid to those atoms.", "The values leave out spin–orbit coupling.", "The remaining notes are on the crystal's structure and ground state.", "In our tests on compounds of Rh, Ir, Pd, Pt or Au with oxygen or a halogen, the gap in r²SCAN was typically 30 to 50% narrower than HSE06's, which may itself be too wide.", "With spin–orbit coupling a gap in r²SCAN is usually too narrow, so it needn't be nearer the real one than the gap without."], "structure": {"cell": {"a": 5.471, "b": 9.469, "c": 5.618, "beta": 109.06}, "sites": [["Na", "2a", 0, 0, 0], ["Na", "2a", 0, 0.3179, 0], ["Na", "2a", 0, 0.6726, 0], ["Na", "2b", 0, 0.161, 0.5], ["Ir", "2b", 0, 0.8286, 0.5], ["Sb", "2b", 0, 0.4946, 0.5], ["O", "4c", 0.2068, 0.6564, 0.7096], ["O", "4c", 0.2394, 0.4817, 0.2908], ["O", "4c", 0.2447, 0.3461, 0.7091]], "relaxed_in": "r²SCAN", "starting_structure": "a calculated one from the Open Quantum Materials Database"}, "values": {"mean_charges_e": {"Na": 0.87, "Ir": 1.33, "Sb": 2.87, "O": -1.28}, "mean_basin_volumes_Å3": {"Na": 7.6, "Ir": 14.5, "Sb": 9.6, "O": 13.8}}, "ground_state": {"method": "r²SCAN", "program": "our DFT code", "energy_above_hull_meV_per_atom": 2, "magnetic_order": "none"}, "run_times": {"this_property": ["Our DFT code, r²SCAN single point with Bader charges (12 atoms, 256 k-points): 42 s on 4 vCPUs (Intel Xeon)."]}}